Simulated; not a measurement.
{"reaction": "SnBr3 → SnBr2 + Br", "what": "Loss of Br from tin tribromide as a radical, in the gas", "about": "Each species is calculated as one uncharged molecule in vacuum, in its lowest form found, whatever its form in a real solid, liquid or vapour. Molecules are chosen to fill series, and some have never been made.", "series": ["Loss of Br from MBr3 as a radical, in the gas", "Loss of X from SnX3 as a radical, in the gas", "Loss of Br from SnBrₙ as a radical, in the gas"], "method": {"program": "The DFT code, in Gaussian basis sets, with all electrons and scalar relativity (X2C).", "structures": "Shapes, conformers and spins were searched with the learned potential OrbMol-v2. The lowest few of each spin were then relaxed in PBE0-D3(BJ), which also gave the harmonic vibrations. That used x2c-TZVPPall on C and H, and the energies' basis on other atoms.", "energies": "Single points on those structures, each with a search for lower electronic states, in x2c-TZVPPall (quadruple zeta from K on) with added diffuse functions, and with no counterpoise correction. Open shells are unrestricted, and so is a singlet where that lowers it. Each species has the spin that is lowest in ωB97M-V, which is the main method. ωB97M(2) is a double hybrid.", "CCSD(T)": "On restricted Hartree–Fock orbitals, in x2c-TZVPPall, plus MP2's change on going to x2c-QZVPPall with added diffuse functions. Hf to Hg instead have cc-pwCVTZ-PP and cc-pwCVQZ-PP, with core potentials. The valence is correlated, with any shells just under it, and the rest is frozen. It isn't extrapolated to a complete basis.", "thermal_terms": "An ideal gas at 1 bar, of rigid rotors with PBE0-D3(BJ)'s unscaled harmonic vibrations. The entropy of modes under about 100 cm⁻¹ is damped by Grimme's formula. Only one conformer counts, so entropies and free energies of floppy molecules are rough. All the methods share these terms, and the spin–orbit shift.", "charges_and_bond_orders": "Intrinsic charges and spin populations come from the DFT code's own form of intrinsic atomic orbitals, and bond orders are Wiberg–Mayer indices in similar orbitals.", "spin_orbit_coupling": "Its shift is that of self-consistent two-component PBE0, in a triple-zeta basis with spin–orbit core potentials on heavy atoms. A light degenerate radical has its first-order lowering instead, and a free F, Cl or Br atom has its hydride's shift plus that lowering (an atom's from the DFT code's built-in PBE atom)."}, "check_against_measurements": "On 36 measured main-group bond enthalpies (nearly all to H, halogens or alkyls, and none of them to Ga or In), ωB97M-V is off by a mean of 10 kJ/mol (3.1%), and passes the marks that were set beforehand. Its changes between like molecules are 18% off, and 40 of the 40 clear ones have the right sign. The other methods' mean errors are PBE0-D3(BJ) 4.7% on 39, r²SCAN-D4 5.4% on 39, ωB97M(2) 3.3%, CCSD(T) 3.3% on 38. Cases that the two ωB97M functionals were probably fitted to don't count for those.", "check_of_the_search": "Of 139 random reactions that were searched again, with 2.5 times the effort and other random starts, 0 of 263 species and 2 of 32 saddles came out over 4 kJ/mol lower. The largest fall in a barrier was 41 kJ/mol (13%). The reaction enthalpies moved by a mean of 0.1 kJ/mol (0.04%). That leaves out 1 whose repeat hadn't ended.", "products_less_reactants": {"enthalpy_at_298_K_kJ_per_mol": {"ωB97M-V": 134.1, "PBE0-D3(BJ)": 150.4, "r²SCAN-D4": 159.5, "ωB97M(2)": 137.0, "CCSD(T)": 128.9}, "agreement": "The 5 values agree on its sign. They span 31 kJ/mol, or 23% of ωB97M-V's.", "its_parts_kJ_per_mol": {"ωB97M-V electronic energy": 150.6, "spin–orbit shift": -14.9, "PBE0-D3(BJ) zero-point energy": -2.3, "heating to 298 K": 0.7}, "PBE0-D3(BJ)_entropy_at_298_K_J_per_mol_K": 125, "ωB97M-V_Gibbs_energy_at_1_bar_kJ_per_mol": {"298 K": 97, "500 K": 70, "700 K": 43}, "D3(BJ)_dispersion's_part_of_PBE0's_value_kJ_per_mol": 6.6}, "the_broken_bond_in_PBE0-D3(BJ)": {"ligand": "Br", "distances_Å": {"Sn–Br": 2.489}, "bond_order": 0.93, "relaxed_force_constant_N_per_m": 167, "ligand's_intrinsic_charge_e": -0.26, "ligand's_Bader_charge_e": -0.45, "electronic_energy_to_part_the_unrelaxed_fragments_kJ_per_mol": 171, "their_relaxation_afterwards_kJ_per_mol": {"the rest": -5, "the ligand": 0}}, "ceilings_on_the_rate": {"method": "A rough ceiling, as no path was searched: the equilibrium constant, times the rate at which the two products would rejoin if every collision of hard spheres 5 Å across did so, and at most kT/h. A barrier to rejoining, a change of spin or the need to line up makes the real rate lower, perhaps by powers of ten. It's the forward rate alone, in the high-pressure limit, so a small molecule at a reactor's pressure can be far slower, and a surface far faster. The rates aren't checked against measurements, and an error of 10 kJ/mol changes one 8-fold at 300 °C. The methods share their entropies, whose error can be tenfold too, and isn't in the spread.", "200 °C": {"log10_of_the_rate_per_s": {"ωB97M-V": 1.5, "PBE0-D3(BJ)": -0.3, "r²SCAN-D4": -1.3, "ωB97M(2)": 1.2, "CCSD(T)": 2.1}, "spread_across_methods_in_powers_of_ten": 3.4, "in_ωB97M-V": {"set_by": "the products' parting", "ΔH_kJ_per_mol": 134, "log10_of_the_prefactor_of_exp(−ΔH/RT)_per_s": 16.3}}, "300 °C": {"log10_of_the_rate_per_s": {"ωB97M-V": 4.1, "PBE0-D3(BJ)": 2.7, "r²SCAN-D4": 1.8, "ωB97M(2)": 3.9, "CCSD(T)": 4.6}, "spread_across_methods_in_powers_of_ten": 2.8, "in_ωB97M-V": {"set_by": "the products' parting", "ΔH_kJ_per_mol": 133, "log10_of_the_prefactor_of_exp(−ΔH/RT)_per_s": 16.3}}, "400 °C": {"log10_of_the_rate_per_s": {"ωB97M-V": 6.0, "PBE0-D3(BJ)": 4.7, "r²SCAN-D4": 4.0, "ωB97M(2)": 5.7, "CCSD(T)": 6.4}, "spread_across_methods_in_powers_of_ten": 2.4, "in_ωB97M-V": {"set_by": "the products' parting", "ΔH_kJ_per_mol": 133, "log10_of_the_prefactor_of_exp(−ΔH/RT)_per_s": 16.3}}}, "species": [{"species": "SnBr3", "name": "tin tribromide", "formula": "Br3Sn", "spin": "doublet", "⟨S²⟩_in_ωB97M-V": 0.757, "starts_relaxed": {"by the learned potential": 16, "by DFT, until clearly higher": 3}, "in_PBE0-D3(BJ)": {"bonds_to_the_centre": [{"ligand": "Br", "count": 3, "distances_Å": {"Sn–Br": 2.489}, "bond_order": 0.93, "relaxed_force_constant_N_per_m": 167, "ligand's_intrinsic_charge_e": -0.26}], "angles_degrees": {"Br–Sn–Br": [108]}, "centre's_charge_e": {"intrinsic": 0.79, "Bader": 1.36}, "centre's_intrinsic_spin_population": 0.52, "dipole_moment_D": 1.57, "highest_filled_level_eV": -7.34, "orbital_gap_eV": 2.39, "zero_point_energy_kJ_per_mol": 5.6, "entropy_at_298_K_J_per_mol_K": 377, "strongest_harmonic_infrared_bands_[cm⁻¹,km/mol]": [[221, 5], [257, 87]], "atoms_Å": "Sn 0.000 0.000 0.000; Br 2.056 1.222 0.685; Br -1.175 1.348 -1.731; Br 0.678 -2.167 -1.019"}}, {"species": "SnBr2", "name": "tin dibromide", "formula": "Br2Sn", "spin": "singlet", "spins_tried": ["singlet", "triplet"], "starts_relaxed": {"by the learned potential": 14, "by DFT, until clearly higher": 6}, "in_PBE0-D3(BJ)": {"bonds_to_the_centre": [{"ligand": "Br", "count": 2, "distances_Å": {"Sn–Br": 2.515}, "bond_order": 1.02, "relaxed_force_constant_N_per_m": 163, "ligand's_intrinsic_charge_e": -0.33}], "angles_degrees": {"Br–Sn–Br": [99]}, "centre's_charge_e": {"intrinsic": 0.65, "Bader": 1.09}, "dipole_moment_D": 2.89, "highest_filled_level_eV": -7.69, "orbital_gap_eV": 4.48, "zero_point_energy_kJ_per_mol": 3.4, "entropy_at_298_K_J_per_mol_K": 326, "strongest_harmonic_infrared_bands_[cm⁻¹,km/mol]": [[241, 82]], "atoms_Å": "Sn 0.000 0.000 0.000; Br -2.287 -0.968 0.400; Br 0.927 -1.776 -1.520"}}, {"species": "Br", "name": "bromine atom", "formula": "Br", "smiles": "[Br]", "spin": "doublet", "⟨S²⟩_in_ωB97M-V": 0.752}], "run_times": ["search over shapes, conformers and spins, with the learned potential OrbMol-v2, 2 runs (3 to 4 atoms): 12 to 13 s each on 4 vCPUs (AMD EPYC).", "PBE0-D3(BJ) relaxations and vibrations, in the DFT code, 3 runs (1 to 4 atoms): 7 to 665 s each on 4 vCPUs (AMD EPYC, Intel Xeon).", "single points in four functionals, with PBE0's charges and bond orders, in the DFT code, 3 runs (1 to 4 atoms): 12 to 95 s each on 4 vCPUs (AMD EPYC, Intel Xeon).", "PBE0 single points without and with spin–orbit coupling, in the DFT code, 3 runs (2 to 4 atoms): 3 to 65 s each on 4 vCPUs (AMD EPYC).", "CCSD(T) in a triple-zeta basis, and MP2 in a quadruple-zeta one, in the DFT code (4 atoms): 105 s on 16 vCPUs (AMD EPYC).", "CCSD(T) in a triple-zeta basis, and MP2 in a quadruple-zeta one, in the DFT code (3 atoms): 10 s on 8 vCPUs (AMD EPYC).", "CCSD(T) in a triple-zeta basis, and MP2 in a quadruple-zeta one, in the DFT code (1 atoms): 4 s on 4 vCPUs (AMD EPYC).", "PBE0-D3(BJ) single points of the two unrelaxed fragments, in the DFT code (3 atoms): 11 s on 4 vCPUs (AMD EPYC)."]}